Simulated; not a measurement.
{"material": "amorphous SiO₂/largely crystalline HfO₂ with an oxide layer of 75% Nb and 25% Al", "family": "dipole layers between amorphous silica and largely crystalline hafnia", "design": {"dopant": "Nb", "codopant": "Al", "share": 25}, "added_cations_1e14_per_cm2": {"Al": 1.81, "Nb": 5.44}, "method": "Learned potentials made this structure. NEP89 quenched the two films, and PET-MAD relaxed them, and then, with every mass set to 25 u, melted the middle of the stack at 5000 K, held it at 3200 K for 4.5 ps, cooled it to 1400 K in 9 ps and then to 100 K, and relaxed it. r²SCAN at 500 eV (PAW, Γ point, dipole correction) then relaxed it for up to 12 steps, towards 0.12 eV/Å. Atoms tagged 0 stayed where the potentials put them, and those tagged 2 moved as one body. The undoped stacks' and crystalline oxides' values were calculated beforehand in the DFT code, with the same PAW files. A threshold shift is the vacuum step of a blank, which is the same stack with a layer of HfO₂, less this stack's.", "check_against_measurements": "This method missed its check: for six elements, differences between mean shifts were 0.32 V off, where 0.25 was allowed and predicting no change gives 0.44. That supports a large change's direction, and not its size. The other quantities are unchecked. Measured with Al alone, in other stacks: +40 mV for each 10¹⁴/cm² (Suarez-Segovia et al., IEEE Electron Device Letters), and +0.12 V for 0.56 nm of its oxide (Zheng et al., IEEE Transactions on Electron Devices, 2022). No measured shift was compared for Nb.", "limits": "There is no silicon channel, gate metal or fixed charge, and the layer was put at the interface by hand. The potentials have no explicit long-range electrostatics. PET-MAD's energies favour large dipoles more than r²SCAN's do, so it probably exaggerates differences between layers. The slab's free faces can set its gap. The melt's height is fixed by an assumed volume for each oxide, which the added thickness mostly repeats.", "note": "This is one small glass. Its step scatters from glass to glass by 0.6 to 1.2 V, depending on the layer, so only the mean of many is a prediction. A state's shares are as the DFT code divides it among the atoms, and another division would give other shares.", "zero_of_the_shifts": "The blank only adds HfO₂ to HfO₂, which should shift nothing, yet its vacuum step lies 0.26 ± 0.05 V from that of the stack with no layer, for an unknown cause. So the zero of these shifts is unsure by about that much, and those from the blank were mostly more negative than the measured ones. This layer's mean shift is negative from the blank and positive from the stack with no layer, so the calculation doesn't show which way it moves a threshold.", "threshold_shift_of_all_cells_V": {"mean": -0.023, "standard_error": 0.067, "cells": 127, "mean_from_the_stack_with_no_layer": 0.238}, "r2SCAN": {"vacuum_step_hafnia_less_silica_eV": -0.807, "slab_gap_eV": 3.034, "highest_filled_state_shares": {"O": 0.95, "Si": 0.0, "Hf": 0.05, "Nb": 0.0, "Al": 0.0}, "lowest_empty_state_shares": {"O": 0.32, "Si": 0.01, "Hf": 0.01, "Nb": 0.65, "Al": 0.0}, "threshold_shift_V": -0.109, "largest_force_left_eV_per_angstrom": 0.107, "dopants": {"Al": {"effective_coordination_number": 3.99, "oxygen_bond_angstrom": 1.778, "share_of_its_oxygens_on_Si": 0.12, "share_of_its_oxygens_on_Hf": 0.5}, "Nb": {"effective_coordination_number": 4.3, "oxygen_bond_angstrom": 1.888, "share_of_its_oxygens_on_Si": 0.3, "share_of_its_oxygens_on_Hf": 0.39}}, "Si_O_Si_bridges": 43, "oxygens_on_one_Si": 10, "O_O_bonds": 0}, "structure_from_the_learned_potentials": {"cell_angstrom": [10.5, 10.5, 30.0], "elements": "O O O O O O O O O O Si O O Si O Si O Si Si Si O O Si O Si Si O O O O O O O O O Si Si Si Si O O O O Si Si Si Si O O O O O O Si O Si Si Si O Si Si O O O Si O O O O O O O O O Hf O O Hf O O O O Hf Hf O Hf Hf O O O O O O O Hf Hf Hf O O O Hf O O O O Hf O O O O O Hf Hf O O O O Hf O O O Hf Hf O O Hf Hf O O O Hf O Hf O O Hf Hf O Hf O Hf O O O Nb Nb O O Al O Nb O O O O Nb O O Nb O O O O Al O O O O O Nb", "tags": "11111101011001100110110011000111111010000000110010101101010001010100000021221212222211112112111112211221111222121222221121212211222221111121221111111111111111111111111111", "positions_angstrom": [[2.081, 6.629, 11.615], [3.878, 6.609, 13.506], [8.646, 9.825, 10.376], [0.874, 0.379, 10.41], [10.259, 5.453, 11.22], [6.343, 5.484, 14.178], [4.453, 9.65, 6.945], [10.305, 1.618, 13.973], [8.537, 1.467, 6.496], [8.2, 6.871, 10.91], [3.53, 6.039, 12.035], [7.376, 3.233, 5.184], [0.946, 4.693, 7.185], [2.804, 3.12, 12.579], [6.104, 0.219, 10.849], [6.876, 3.673, 9.107], [5.668, 2.308, 6.708], [7.14, 9.474, 10.903], [1.178, 2.003, 10.443], [7.638, 4.477, 6.224], [7.736, 4.511, 10.203], [6.97, 2.119, 9.521], [7.037, 1.801, 5.969], [3.736, 7.984, 9.004], [10.394, 2.843, 12.941], [10.078, 10.181, 9.702], [4.227, 7.091, 6.597], [0.634, 2.072, 6.777], [2.06, 8.692, 7.079], [8.067, 9.939, 16.073], [3.615, 8.417, 18.754], [4.648, 6.53, 10.999], [1.59, 2.505, 16.084], [2.53, 2.146, 11.322], [10.249, 7.978, 12.001], [10.15, 5.696, 7.209], [8.639, 7.722, 12.22], [1.544, 3.213, 7.515], [5.978, 0.838, 9.356], [6.539, 0.26, 5.592], [0.088, 8.867, 8.911], [5.784, 6.479, 8.574], [7.687, 3.846, 7.723], [4.573, 2.698, 7.834], [6.54, 9.67, 15.836], [5.081, 7.371, 9.715], [0.469, 8.68, 7.329], [9.09, 5.178, 6.084], [6.232, 8.402, 10.121], [5.279, 3.87, 8.749], [6.308, 8.377, 14.831], [10.352, 9.984, 6.553], [1.357, 3.569, 13.205], [9.829, 6.753, 14.727], [9.738, 0.863, 8.684], [0.574, 6.55, 12.142], [5.798, 6.813, 6.967], [8.955, 5.603, 10.217], [4.536, 1.378, 8.79], [9.944, 0.983, 7.083], [3.575, 8.362, 7.415], [7.546, 8.905, 12.371], [6.461, 5.6, 6.138], [10.41, 2.548, 11.33], [6.073, 9.755, 6.808], [3.78, 2.362, 13.618], [9.519, 5.755, 8.702], [6.605, 8.215, 6.656], [3.15, 3.108, 7.174], [6.627, 10.364, 8.224], [1.504, 2.949, 9.102], [10.481, 7.232, 6.812], [4.651, 1.342, 22.999], [2.829, 2.611, 20.966], [1.149, 8.063, 24.389], [1.146, 9.316, 22.806], [9.884, 10.433, 21.173], [6.397, 5.478, 23.288], [0.105, 0.238, 16.681], [1.151, 6.591, 23.001], [6.397, 4.103, 24.759], [8.145, 9.318, 22.806], [9.898, 5.48, 23.289], [4.65, 2.811, 24.39], [0.34, 8.123, 18.681], [10.055, 1.185, 19.594], [6.558, 6.302, 19.44], [9.957, 5.208, 21.209], [8.148, 6.594, 22.998], [9.058, 3.822, 13.153], [2.862, 10.432, 21.163], [1.152, 4.065, 22.809], [6.433, 5.226, 21.143], [6.826, 0.108, 20.991], [9.868, 6.516, 19.521], [1.1, 8.996, 20.655], [4.255, 4.462, 17.43], [2.9, 1.663, 24.816], [2.898, 4.104, 24.767], [4.717, 5.512, 19.202], [8.201, 3.727, 20.744], [9.894, 1.665, 24.816], [2.9, 6.915, 24.816], [6.283, 2.754, 20.531], [2.686, 7.886, 21.014], [4.484, 4.005, 20.659], [0.558, 6.275, 13.764], [6.398, 9.355, 24.764], [8.149, 1.346, 22.99], [4.648, 6.593, 22.997], [3.744, 8.29, 15.737], [9.896, 0.229, 23.289], [2.94, 1.256, 19.475], [6.397, 6.912, 24.815], [9.898, 6.914, 24.815], [4.654, 9.318, 22.804], [4.646, 4.066, 22.808], [2.898, 0.229, 23.289], [8.265, 5.168, 19.336], [10.014, 2.655, 21.016], [1.147, 1.341, 23.006], [4.302, 8.932, 20.713], [4.65, 8.062, 24.388], [1.17, 2.539, 18.906], [2.899, 9.356, 24.757], [8.148, 2.813, 24.385], [9.616, 9.211, 17.243], [5.064, 6.115, 16.498], [8.148, 4.07, 22.803], [6.403, 1.662, 24.813], [8.148, 8.063, 24.39], [9.897, 4.106, 24.76], [6.401, 0.226, 23.288], [6.546, 1.492, 17.925], [2.834, 5.127, 21.177], [1.187, 3.958, 20.723], [8.15, 9.097, 20.569], [8.517, 2.477, 19.089], [1.148, 2.814, 24.393], [4.714, 0.214, 19.528], [2.899, 5.476, 23.293], [9.893, 9.356, 24.761], [9.842, 7.88, 21.027], [7.45, 3.036, 15.407], [7.9, 4.551, 14.461], [0.918, 3.7, 17.361], [10.091, 7.91, 15.756], [8.164, 7.629, 18.926], [0.792, 1.085, 15.321], [9.607, 3.445, 17.01], [3.841, 1.429, 15.282], [4.43, 2.978, 16.131], [8.768, 10.206, 18.926], [3.563, 4.442, 12.057], [1.248, 0.072, 19.307], [5.032, 7.009, 14.931], [2.362, 4.876, 16.966], [3.352, 0.591, 17.286], [7.592, 2.907, 17.38], [8.586, 6.902, 13.626], [5.409, 0.281, 15.325], [9.137, 5.491, 15.536], [4.027, 3.016, 18.864], [6.216, 1.17, 19.688], [2.348, 0.407, 14.813], [5.908, 9.176, 17.289], [6.185, 7.995, 20.504], [6.519, 4.322, 17.688], [0.686, 5.031, 18.987], [4.033, 9.33, 17.277]]}, "structure_after_r2SCAN": {"cell_angstrom": [10.5, 10.5, 30.0], "elements": "O O O O O O O O O O Si O O Si O Si O Si Si Si O O Si O Si Si O O O O O O O O O Si Si Si Si O O O O Si Si Si Si O O O O O O Si O Si Si Si O Si Si O O O Si O O O O O O O O O Hf O O Hf O O O O Hf Hf O Hf Hf O O O O O O O Hf Hf Hf O O O Hf O O O O Hf O O O O O Hf Hf O O O O Hf O O O Hf Hf O O Hf Hf O O O Hf O Hf O O Hf Hf O Hf O Hf O O O Nb Nb O O Al O Nb O O O O Nb O O Nb O O O O Al O O O O O Nb", "tags": "11111101011001100110110011000111111010000000110010101101010001010100000021221212222211112112111112211221111222121222221121212211222221111121221111111111111111111111111111", "positions_angstrom": [[2.061, 6.482, 11.698], [3.959, 6.594, 13.482], [8.643, 9.801, 10.367], [0.899, 0.351, 10.386], [10.229, 5.393, 11.234], [6.33, 5.26, 14.17], [4.453, 9.65, 6.945], [10.314, 1.41, 13.932], [8.537, 1.467, 6.496], [8.215, 6.873, 10.916], [3.536, 5.934, 12.069], [7.376, 3.233, 5.184], [0.946, 4.693, 7.185], [2.839, 2.982, 12.639], [6.123, 0.202, 10.839], [6.876, 3.673, 9.107], [5.668, 2.308, 6.708], [7.141, 9.44, 10.92], [1.213, 1.973, 10.431], [7.638, 4.477, 6.224], [7.73, 4.511, 10.201], [6.968, 2.118, 9.514], [7.037, 1.801, 5.969], [3.736, 7.984, 9.004], [10.416, 2.676, 12.952], [10.076, 10.176, 9.701], [4.227, 7.091, 6.597], [0.634, 2.072, 6.777], [2.06, 8.692, 7.079], [8.068, 9.79, 16.161], [3.703, 8.085, 18.836], [4.576, 6.398, 10.939], [1.429, 2.293, 16.151], [2.571, 2.11, 11.3], [10.26, 7.898, 12.072], [10.15, 5.696, 7.209], [8.641, 7.677, 12.268], [1.544, 3.213, 7.515], [5.978, 0.838, 9.356], [6.539, 0.26, 5.592], [0.088, 8.867, 8.911], [5.784, 6.479, 8.574], [7.687, 3.846, 7.723], [4.573, 2.698, 7.834], [6.556, 9.439, 15.924], [5.05, 7.328, 9.731], [0.469, 8.68, 7.329], [9.09, 5.178, 6.084], [6.177, 8.356, 10.211], [5.279, 3.87, 8.749], [6.4, 8.1, 14.966], [10.352, 9.984, 6.553], [1.377, 3.388, 13.265], [9.717, 6.535, 14.765], [9.738, 0.863, 8.684], [0.544, 6.448, 12.203], [5.798, 6.813, 6.967], [8.951, 5.598, 10.219], [4.536, 1.378, 8.79], [9.944, 0.983, 7.083], [3.575, 8.362, 7.415], [7.575, 8.892, 12.39], [6.461, 5.6, 6.138], [10.445, 2.482, 11.327], [6.073, 9.755, 6.808], [3.792, 2.141, 13.636], [9.519, 5.755, 8.702], [6.605, 8.215, 6.656], [3.15, 3.108, 7.174], [6.627, 10.364, 8.224], [1.504, 2.949, 9.102], [10.481, 7.232, 6.812], [4.516, 1.11, 23.088], [2.694, 2.382, 21.021], [1.014, 7.832, 24.478], [1.012, 9.085, 22.895], [9.747, 10.23, 21.265], [6.263, 5.247, 23.377], [0.137, -0.063, 16.646], [1.016, 6.36, 23.09], [6.262, 3.872, 24.848], [8.01, 9.087, 22.895], [9.764, 5.249, 23.378], [4.516, 2.58, 24.479], [0.244, 7.875, 18.791], [9.926, 0.987, 19.698], [6.413, 6.129, 19.599], [9.826, 5.0, 21.288], [8.014, 6.363, 23.088], [9.069, 3.626, 13.161], [2.736, 10.214, 21.236], [1.017, 3.834, 22.898], [6.282, 4.995, 21.252], [6.696, -0.112, 21.057], [9.715, 6.291, 19.62], [0.967, 8.78, 20.744], [4.18, 4.178, 17.48], [2.766, 1.432, 24.905], [2.764, 3.873, 24.856], [4.662, 5.221, 19.238], [8.045, 3.504, 20.82], [9.759, 1.434, 24.905], [2.766, 6.684, 24.906], [6.123, 2.519, 20.622], [2.558, 7.678, 21.055], [4.352, 3.765, 20.736], [0.481, 6.119, 13.811], [6.263, 9.124, 24.853], [8.014, 1.115, 23.079], [4.514, 6.362, 23.086], [3.824, 8.056, 15.827], [9.762, -0.002, 23.378], [2.812, 1.028, 19.53], [6.263, 6.681, 24.905], [9.764, 6.683, 24.904], [4.52, 9.086, 22.893], [4.511, 3.835, 22.897], [2.764, -0.002, 23.378], [8.083, 4.958, 19.432], [9.885, 2.455, 21.105], [1.013, 1.11, 23.095], [4.182, 8.726, 20.812], [4.516, 7.831, 24.477], [1.053, 2.316, 18.982], [2.764, 9.124, 24.847], [8.014, 2.582, 24.474], [9.613, 8.999, 17.322], [5.016, 5.784, 16.493], [8.014, 3.839, 22.892], [6.268, 1.43, 24.902], [8.013, 7.832, 24.479], [9.762, 3.875, 24.849], [6.266, -0.005, 23.377], [6.446, 1.164, 18.011], [2.707, 4.901, 21.241], [1.053, 3.747, 20.808], [8.04, 8.891, 20.662], [8.339, 2.218, 19.209], [1.014, 2.583, 24.482], [4.582, -0.03, 19.579], [2.765, 5.245, 23.382], [9.759, 9.125, 24.85], [9.719, 7.666, 21.123], [7.388, 2.708, 15.382], [7.83, 4.218, 14.457], [0.793, 3.468, 17.441], [9.954, 7.593, 15.906], [8.026, 7.422, 19.068], [0.761, 0.865, 15.312], [9.464, 3.144, 17.122], [3.849, 1.144, 15.286], [4.33, 2.691, 16.173], [8.724, 9.968, 18.988], [3.6, 4.34, 12.205], [1.115, -0.151, 19.373], [5.089, 6.763, 14.97], [2.286, 4.605, 17.098], [3.308, 0.318, 17.289], [7.504, 2.541, 17.393], [8.539, 6.84, 13.651], [5.426, 0.012, 15.35], [9.054, 5.201, 15.487], [3.931, 2.751, 18.928], [6.082, 0.946, 19.765], [2.323, 0.216, 14.797], [5.928, 8.961, 17.377], [6.07, 7.782, 20.687], [6.442, 3.929, 17.671], [0.502, 4.789, 19.046], [4.048, 9.076, 17.381]]}, "run_times": ["melt and quench of 2 cells with the learned potential PET-MAD, 64 runs (170 atoms): 2,141 to 6,332 s each on 4 vCPUs (AMD EPYC, Intel Xeon).", "r²SCAN relaxation, 128 runs (170 atoms): 119 to 1,205 s each on 16 vCPUs (AMD EPYC, Intel Xeon).", "HSE06 single point, 4 runs (170 atoms): 407 to 812 s each on 16 vCPUs (AMD EPYC)."]}